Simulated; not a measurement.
{"material": "amorphous Lu₀.₆Ga₀.₄O₁.₅ on 4H-SiC", "family": "amorphous insulators on GaN and silicon carbide", "design": {"channel": "4H-SiC", "host": "Lu", "guest": "Ga", "share": 0.4, "nitrogen": 0}, "what": "one periodic stack of amorphous Lu₀.₆Ga₀.₄O₁.₅ and 4H-SiC(0001), with two interfaces", "formula": "Ga16Lu24C120H24O72Si120", "method": "Quenched from the melt with the learned potential PET-MAD, and partly relaxed in r²SCAN with the channel's inner planes held. The barriers use this stack's line-up, HSE06 edges for the channel, and dielectric-dependent PBE0 edges for the vibrating glass. The channel is two mirrored halves, whose backs are capped with hydrogen and face each other across a gap.", "check_against_measurements": {"summary": "Barriers for holes were compared with 18 photoemission values from three groups, mostly of simple oxides on GaN. A change of insulator within one group's values was 0.63 eV off, against 1.03 eV for predicting no change, but among the metal oxides alone it was hardly better than predicting no change. Barriers for electrons failed the same check (1.6 eV off, no better than no change), and oxynitrides, the interface's own dipole and the other properties are unchecked.", "properties": {"barrier for holes": {"bar": "missed, with an error in a change of 0.63 eV, where 0.5 was allowed and predicting no change gives 1.03", "least_change_taken_as_resolved": "0.65 eV"}}, "failed": {"barrier for electrons": "an error in a change of 1.63 eV, against a bar of 0.50 and 1.60 for predicting no change"}}, "known_limit": "Against 12 measured cases on GaN and SiC, ten of this method's conduction edges were within about 0.8 eV, as often high as low. MgO's was about 3 eV too low, and that of an oxide of Al and Ti 1.5 eV too high. So a change in the barrier for electrons between insulators was no better than predicting none.", "caveats": ["By our own rule, a cell is partly crystallised if its cations' strongest Bragg peak is over half a perfect crystal's. Glassy ones have 0.15 to 0.4 of it, and some lie between.", "The hybrid's gaps of these glasses can miss those of real films by about 2 eV either way. Silica's is 9.9 eV against a measured 8.9 (Afanas'ev and Stesmans, 2000), and MgO's barriers on GaN are 2.3 eV for holes and 0.1 for electrons, against a measured 1.2 and 2.8 (Supardan and colleagues, 2019)."], "quench_ps": 13.8, "partly_crystallised": false, "strongest_bragg_peak_of_the_cations": 0.253, "barriers_ev": {"electrons": -0.23, "holes": 2.442}, "r2scan_gap_at_one_k_point_ev": 1.554, "largest_force_left_ev_angstrom": 1.335, "structure_from_learned_potential": {"lattice_angstrom": [[9.228, 5.328, 0.0], [-9.228, 5.328, 0.0], [0.0, 0.0, 44.002]], "sites_fractional": [["Si", 0.9986, 0.4995, 0.6234], ["Si", 0.1634, 0.8392, 0.6236], ["Si", 0.9963, 0.0034, 0.6231], ["Si", 0.1705, 0.3364, 0.6231], ["Si", 0.3323, 0.6696, 0.6228], ["Si", 0.3312, 0.1669, 0.6235], ["Si", 0.4982, 0.5035, 0.6235], ["Si", 0.6671, 0.8357, 0.6239], ["Si", 0.4951, 0.9995, 0.6224], ["Si", 0.6658, 0.3324, 0.6232], ["Si", 0.8336, 0.6656, 0.6232], ["Si", 0.832, 0.1657, 0.6224], ["C", 0.1648, 0.6695, 0.6095], ["C", 0.3308, 0.0019, 0.608], ["C", 0.1665, 0.1685, 0.6085], ["C", 0.334, 0.5037, 0.6084], ["C", 0.4992, 0.8342, 0.6087], ["C", 0.4992, 0.3356, 0.6096], ["C", 0.6663, 0.667, 0.6093], ["C", 0.8308, 0.0007, 0.6079], ["C", 0.6648, 0.1664, 0.6085], ["C", 0.8325, 0.499, 0.6086], ["C", 0.9966, 0.8349, 0.6087], ["C", 0.0011, 0.3341, 0.6089], ["Si", 0.1663, 0.6673, 0.5661], ["Si", 0.3326, 0.0003, 0.5656], ["Si", 0.1666, 0.1668, 0.5659], ["Si", 0.3336, 0.5007, 0.5656], ["Si", 0.5, 0.8334, 0.5658], ["Si", 0.4998, 0.3338, 0.5662], ["Si", 0.6666, 0.6667, 0.5661], ["Si", 0.8327, 0.9999, 0.5656], ["Si", 0.6663, 0.1666, 0.5657], ["Si", 0.8331, 0.4997, 0.5658], ["Si", 0.9993, 0.8336, 0.5659], ["Si", 0.0003, 0.3334, 0.5659], ["C", 0.1667, 0.5, 0.5514], ["C", 0.3333, 0.8333, 0.5514], ["C", 0.1667, 1.0, 0.5514], ["C", 0.3333, 0.3333, 0.5514], ["C", 0.5, 0.6667, 0.5514], ["C", 0.5, 0.1667, 0.5514], ["C", 0.6667, 0.5, 0.5514], ["C", 0.8333, 0.8333, 0.5514], ["C", 0.6667, 1.0, 0.5514], ["C", 0.8333, 0.3333, 0.5514], ["C", 0.0, 0.6667, 0.5514], ["C", 0.0, 0.1667, 0.5514], ["Si", 0.1667, 0.5, 0.5084], ["Si", 0.3333, 0.8333, 0.5084], ["Si", 0.1667, 1.0, 0.5084], ["Si", 0.3333, 0.3333, 0.5084], ["Si", 0.5, 0.6667, 0.5084], ["Si", 0.5, 0.1667, 0.5084], ["Si", 0.6667, 0.5, 0.5084], ["Si", 0.8333, 0.8333, 0.5084], ["Si", 0.6667, 1.0, 0.5084], ["Si", 0.8333, 0.3333, 0.5084], ["Si", 0.0, 0.6667, 0.5084], ["Si", 0.0, 0.1667, 0.5084], ["C", 0.1667, 0.6667, 0.494], ["C", 0.3333, 0.0, 0.494], ["C", 0.1667, 0.1667, 0.494], ["C", 0.3333, 0.5, 0.494], ["C", 0.5, 0.8333, 0.494], ["C", 0.5, 0.3333, 0.494], ["C", 0.6667, 0.6667, 0.494], ["C", 0.8333, 0.0, 0.494], ["C", 0.6667, 0.1667, 0.494], ["C", 0.8333, 0.5, 0.494], ["C", 0.0, 0.8333, 0.494], ["C", 0.0, 0.3333, 0.494], ["Si", 0.1667, 0.6667, 0.4511], ["Si", 0.3333, 0.0, 0.4511], ["Si", 0.1667, 0.1667, 0.4511], ["Si", 0.3333, 0.5, 0.4511], ["Si", 0.5, 0.8333, 0.4511], ["Si", 0.5, 0.3333, 0.4511], ["Si", 0.6667, 0.6667, 0.4511], ["Si", 0.8333, 0.0, 0.4511], ["Si", 0.6667, 0.1667, 0.4511], ["Si", 0.8333, 0.5, 0.4511], ["Si", 0.0, 0.8333, 0.4511], ["Si", 0.0, 0.3333, 0.4511], ["C", 1.0, 0.5, 0.437], ["C", 0.1667, 0.8333, 0.437], ["C", 0.0, 0.0, 0.437], ["C", 0.1667, 0.3333, 0.437], ["C", 0.3333, 0.6667, 0.437], ["C", 0.3333, 0.1667, 0.437], ["C", 0.5, 0.5, 0.437], ["C", 0.6667, 0.8333, 0.437], ["C", 0.5, 1.0, 0.437], ["C", 0.6667, 0.3333, 0.437], ["C", 0.8333, 0.6667, 0.437], ["C", 0.8333, 0.1667, 0.437], ["Si", 1.0, 0.5, 0.3939], ["Si", 0.1667, 0.8333, 0.3939], ["Si", 0.0, 0.0, 0.3939], ["Si", 0.1667, 0.3333, 0.3939], ["Si", 0.3333, 0.6667, 0.3939], ["Si", 0.3333, 0.1667, 0.3939], ["Si", 0.5, 0.5, 0.3939], ["Si", 0.6667, 0.8333, 0.3939], ["Si", 0.5, 1.0, 0.3939], ["Si", 0.6667, 0.3333, 0.3939], ["Si", 0.8333, 0.6667, 0.3939], ["Si", 0.8333, 0.1667, 0.3939], ["C", 0.1667, 0.6667, 0.3796], ["C", 0.3333, 0.0, 0.3796], ["C", 0.1667, 0.1667, 0.3796], ["C", 0.3333, 0.5, 0.3796], ["C", 0.5, 0.8333, 0.3796], ["C", 0.5, 0.3333, 0.3796], ["C", 0.6667, 0.6667, 0.3796], ["C", 0.8333, 0.0, 0.3796], ["C", 0.6667, 0.1667, 0.3796], ["C", 0.8333, 0.5, 0.3796], ["C", 0.0, 0.8333, 0.3796], ["C", 0.0, 0.3333, 0.3796], ["H", 0.1667, 0.6667, 0.3553], ["H", 0.3333, 0.0, 0.3553], ["H", 0.1667, 0.1667, 0.3553], ["H", 0.3333, 0.5, 0.3553], ["H", 0.5, 0.8333, 0.3553], ["H", 0.5, 0.3333, 0.3553], ["H", 0.6667, 0.6667, 0.3553], ["H", 0.8333, 0.0, 0.3553], ["H", 0.6667, 0.1667, 0.3553], ["H", 0.8333, 0.5, 0.3553], ["H", 0.0, 0.8333, 0.3553], ["H", 0.0, 0.3333, 0.3553], ["Si", 0.9976, 0.4991, 0.0003], ["Si", 0.1711, 0.8335, 0.9989], ["Si", 0.0051, 0.005, 0.9989], ["Si", 0.1726, 0.3365, 0.001], ["Si", 0.3303, 0.6603, 0.999], ["Si", 0.3338, 0.1682, 0.9989], ["Si", 0.5048, 0.5023, 0.9986], ["Si", 0.6698, 0.8402, 0.9988], ["Si", 0.5044, 0.0087, 0.0], ["Si", 0.6697, 0.333, 0.0019], ["Si", 0.8355, 0.6706, 0.9968], ["Si", 0.8376, 0.1718, 0.0017], ["C", 0.1668, 0.6649, 0.014], ["C", 0.3344, 0.003, 0.014], ["C", 0.1694, 0.1683, 0.0144], ["C", 0.3392, 0.502, 0.0145], ["C", 0.4987, 0.834, 0.0126], ["C", 0.5011, 0.3343, 0.0137], ["C", 0.6695, 0.671, 0.0127], ["C", 0.837, 0.003, 0.0139], ["C", 0.6709, 0.1688, 0.0161], ["C", 0.834, 0.5043, 0.0142], ["C", 0.0026, 0.8354, 0.0125], ["C", 0.0047, 0.3369, 0.0149], ["Si", 0.1667, 0.6664, 0.0569], ["Si", 0.3332, 0.0006, 0.0568], ["Si", 0.1671, 0.1664, 0.0572], ["Si", 0.3348, 0.5008, 0.0572], ["Si", 0.4994, 0.8331, 0.0564], ["Si", 0.4997, 0.3334, 0.0569], ["Si", 0.6673, 0.6674, 0.0563], ["Si", 0.8339, 0.0001, 0.057], ["Si", 0.6672, 0.1667, 0.058], ["Si", 0.8337, 0.5016, 0.057], ["Si", 0.0002, 0.8334, 0.0562], ["Si", 0.0009, 0.3342, 0.0575], ["C", 0.1667, 0.5, 0.0714], ["C", 0.3333, 0.8333, 0.0714], ["C", 0.1667, 1.0, 0.0714], ["C", 0.3333, 0.3333, 0.0714], ["C", 0.5, 0.6667, 0.0714], ["C", 0.5, 0.1667, 0.0714], ["C", 0.6667, 0.5, 0.0714], ["C", 0.8333, 0.8333, 0.0714], ["C", 0.6667, 1.0, 0.0714], ["C", 0.8333, 0.3333, 0.0714], ["C", 0.0, 0.6667, 0.0714], ["C", 0.0, 0.1667, 0.0714], ["Si", 0.1667, 0.5, 0.1144], ["Si", 0.3333, 0.8333, 0.1144], ["Si", 0.1667, 1.0, 0.1144], ["Si", 0.3333, 0.3333, 0.1144], ["Si", 0.5, 0.6667, 0.1144], ["Si", 0.5, 0.1667, 0.1144], ["Si", 0.6667, 0.5, 0.1144], ["Si", 0.8333, 0.8333, 0.1144], ["Si", 0.6667, 1.0, 0.1144], ["Si", 0.8333, 0.3333, 0.1144], ["Si", 0.0, 0.6667, 0.1144], ["Si", 0.0, 0.1667, 0.1144], ["C", 0.1667, 0.6667, 0.1288], ["C", 0.3333, 0.0, 0.1288], ["C", 0.1667, 0.1667, 0.1288], ["C", 0.3333, 0.5, 0.1288], ["C", 0.5, 0.8333, 0.1288], ["C", 0.5, 0.3333, 0.1288], ["C", 0.6667, 0.6667, 0.1288], ["C", 0.8333, 0.0, 0.1288], ["C", 0.6667, 0.1667, 0.1288], ["C", 0.8333, 0.5, 0.1288], ["C", 0.0, 0.8333, 0.1288], ["C", 0.0, 0.3333, 0.1288], ["Si", 0.1667, 0.6667, 0.1717], ["Si", 0.3333, 0.0, 0.1717], ["Si", 0.1667, 0.1667, 0.1717], ["Si", 0.3333, 0.5, 0.1717], ["Si", 0.5, 0.8333, 0.1717], ["Si", 0.5, 0.3333, 0.1717], ["Si", 0.6667, 0.6667, 0.1717], ["Si", 0.8333, 0.0, 0.1717], ["Si", 0.6667, 0.1667, 0.1717], ["Si", 0.8333, 0.5, 0.1717], ["Si", 0.0, 0.8333, 0.1717], ["Si", 0.0, 0.3333, 0.1717], ["C", 1.0, 0.5, 0.1859], ["C", 0.1667, 0.8333, 0.1859], ["C", 0.0, 0.0, 0.1859], ["C", 0.1667, 0.3333, 0.1859], ["C", 0.3333, 0.6667, 0.1859], ["C", 0.3333, 0.1667, 0.1859], ["C", 0.5, 0.5, 0.1859], ["C", 0.6667, 0.8333, 0.1859], ["C", 0.5, 1.0, 0.1859], ["C", 0.6667, 0.3333, 0.1859], ["C", 0.8333, 0.6667, 0.1859], ["C", 0.8333, 0.1667, 0.1859], ["Si", 1.0, 0.5, 0.2289], ["Si", 0.1667, 0.8333, 0.2289], ["Si", 0.0, 0.0, 0.2289], ["Si", 0.1667, 0.3333, 0.2289], ["Si", 0.3333, 0.6667, 0.2289], ["Si", 0.3333, 0.1667, 0.2289], ["Si", 0.5, 0.5, 0.2289], ["Si", 0.6667, 0.8333, 0.2289], ["Si", 0.5, 1.0, 0.2289], ["Si", 0.6667, 0.3333, 0.2289], ["Si", 0.8333, 0.6667, 0.2289], ["Si", 0.8333, 0.1667, 0.2289], ["C", 0.1667, 0.6667, 0.2432], ["C", 0.3333, 0.0, 0.2432], ["C", 0.1667, 0.1667, 0.2432], ["C", 0.3333, 0.5, 0.2432], ["C", 0.5, 0.8333, 0.2432], ["C", 0.5, 0.3333, 0.2432], ["C", 0.6667, 0.6667, 0.2432], ["C", 0.8333, 0.0, 0.2432], ["C", 0.6667, 0.1667, 0.2432], ["C", 0.8333, 0.5, 0.2432], ["C", 0.0, 0.8333, 0.2432], ["C", 0.0, 0.3333, 0.2432], ["H", 0.1667, 0.6667, 0.2675], ["H", 0.3333, 0.0, 0.2675], ["H", 0.1667, 0.1667, 0.2675], ["H", 0.3333, 0.5, 0.2675], ["H", 0.5, 0.8333, 0.2675], ["H", 0.5, 0.3333, 0.2675], ["H", 0.6667, 0.6667, 0.2675], ["H", 0.8333, 0.0, 0.2675], ["H", 0.6667, 0.1667, 0.2675], ["H", 0.8333, 0.5, 0.2675], ["H", 0.0, 0.8333, 0.2675], ["H", 0.0, 0.3333, 0.2675], ["O", 0.7028, 0.516, 0.7097], ["Lu", 0.6628, 0.6908, 0.9307], ["Lu", 0.6618, 0.8614, 0.8649], ["O", 0.5084, 0.6583, 0.714], ["Lu", 0.4096, 0.8447, 0.9376], ["O", 0.6357, 0.0319, 0.8432], ["O", 0.5169, 0.5026, 0.9609], ["Ga", 0.5704, 0.3389, 0.8118], ["O", 0.6725, 0.8337, 0.6603], ["O", 0.3099, 0.229, 0.7211], ["O", 0.7483, 0.5126, 0.8354], ["O", 0.5043, 0.2991, 0.7708], ["Ga", 0.1135, 0.5646, 0.736], ["Lu", 0.7247, 0.7259, 0.6939], ["Lu", 0.5374, 0.3462, 0.932], ["O", 0.5147, 0.4845, 0.8153], ["O", 0.0762, 0.231, 0.9158], ["Lu", 0.0708, 0.3419, 0.8723], ["O", 0.1325, 0.5261, 0.839], ["O", 0.991, 0.4911, 0.6606], ["O", 0.5219, 0.7936, 0.9039], ["O", 0.1912, 0.3401, 0.9644], ["Lu", 0.5006, 0.8016, 0.7494], ["Lu", 0.8668, 0.0525, 0.9297], ["O", 0.6009, 0.747, 0.7871], ["O", 0.1335, 0.9671, 0.8454], ["O", 0.926, 0.9052, 0.7827], ["Ga", 0.882, 0.9888, 0.7495], ["O", 0.6639, 0.3262, 0.6606], ["O", 0.0096, 0.4419, 0.7677], ["O", 0.9133, 0.8762, 0.7209], ["Ga", 0.1928, 0.4499, 0.9326], ["O", 0.279, 0.7325, 0.7399], ["O", 0.4936, 0.9524, 0.7164], ["O", 0.4367, 0.1981, 0.8388], ["Lu", 0.4967, 0.3369, 0.6912], ["O", 0.3389, 0.8178, 0.838], ["O", 0.7171, 0.9981, 0.7515], ["O", 0.9032, 0.1187, 0.8614], ["O", 0.841, 0.5984, 0.7764], ["Ga", 0.2472, 0.1264, 0.8705], ["O", 0.5725, 0.2277, 0.7192], ["O", 0.015, 0.0241, 0.9616], ["O", 0.9936, 0.6279, 0.7198], ["O", 0.181, 0.8232, 0.9624], ["O", 0.0677, 0.487, 0.9098], ["Ga", 0.1795, 0.1451, 0.934], ["Ga", 0.9647, 0.8616, 0.8777], ["O", 0.3184, 0.6403, 0.9613], ["Ga", 0.2506, 0.6714, 0.8087], ["O", 0.671, 0.32, 0.9652], ["Ga", 0.3115, 0.2498, 0.7634], ["Lu", 0.6919, 0.0867, 0.7959], ["O", 0.1165, 0.0035, 0.9022], ["O", 0.1641, 0.8566, 0.6603], ["O", 0.4887, 0.5069, 0.6618], ["Lu", 0.9295, 0.495, 0.8131], ["Lu", 0.3117, 0.9779, 0.8171], ["O", 0.5121, 0.0275, 0.9638], ["Ga", 0.0538, 0.2942, 0.7673], ["Ga", 0.3564, 0.5489, 0.6869], ["O", 0.6136, 0.524, 0.8951], ["Lu", 0.6547, 0.1276, 0.6906], ["O", 0.8444, 0.1851, 0.9646], ["Ga", 0.4322, 0.6005, 0.8059], ["Ga", 0.7608, 0.1775, 0.8683], ["O", 0.2333, 0.0518, 0.7771], ["Lu", 0.0392, 0.8047, 0.7565], ["Lu", 0.3007, 0.824, 0.6917], ["O", 0.9803, 0.4861, 0.9631], ["O", 0.8343, 0.6744, 0.9593], ["Lu", 0.4074, 0.0619, 0.7454], ["O", 0.8102, 0.8639, 0.9018], ["O", 0.9405, 0.6832, 0.8862], ["O", 0.8346, 0.6532, 0.6605], ["O", 0.8486, 0.3417, 0.7103], ["O", 0.7594, 0.4154, 0.9141], ["O", 0.0098, 0.1745, 0.7322], ["Lu", 0.303, 0.68, 0.875], ["O", 0.4838, 0.6595, 0.8489], ["O", 0.3308, 0.1695, 0.6608], ["Lu", 0.0074, 0.2958, 0.6907], ["O", 0.7549, 0.1581, 0.9099], ["O", 0.8307, 0.1648, 0.6595], ["O", 0.333, 0.1782, 0.961], ["O", 0.3626, 0.2481, 0.901], ["Lu", 0.751, 0.6923, 0.8058], ["Lu", 0.0391, 0.6669, 0.9286], ["O", 0.859, 0.368, 0.8583], ["O", 0.1868, 0.3512, 0.66], ["O", 0.6793, 0.8569, 0.9615], ["O", 0.1891, 0.476, 0.7114], ["O", 0.8427, 0.8454, 0.843], ["O", 0.1208, 0.7315, 0.7958], ["O", 0.2119, 0.9271, 0.7206], ["O", 0.7249, 0.3022, 0.795], ["O", 0.3302, 0.6711, 0.6604], ["O", 0.9952, 0.015, 0.6594], ["Ga", 0.8196, 0.3184, 0.9398], ["O", 0.3006, 0.4861, 0.8957], ["Lu", 0.7454, 0.4051, 0.7473], ["Lu", 0.009, 0.0632, 0.8237], ["Lu", 0.4301, 0.4396, 0.8649], ["O", 0.236, 0.3502, 0.78], ["O", 0.4838, 0.995, 0.6591], ["O", 0.2467, 0.789, 0.9062], ["Lu", 0.1445, 0.0417, 0.6931], ["Ga", 0.8641, 0.5163, 0.687], ["Ga", 0.7844, 0.5015, 0.8767], ["O", 0.9261, 0.17, 0.7958], ["O", 0.4689, 0.9783, 0.7823], ["O", 0.2006, 0.2561, 0.8502]]}, "structure_after_r2scan": {"lattice_angstrom": [[9.228, 5.328, 0.0], [-9.228, 5.328, 0.0], [0.0, 0.0, 44.002]], "sites_fractional": [["Si", 0.9985, 0.4981, 0.6235], ["Si", 0.1635, 0.8384, 0.6228], ["Si", 0.9966, 0.0037, 0.6232], ["Si", 0.1712, 0.3364, 0.6229], ["Si", 0.3326, 0.6683, 0.6217], ["Si", 0.3316, 0.1659, 0.623], ["Si", 0.4994, 0.5021, 0.6228], ["Si", 0.6672, 0.8347, 0.6236], ["Si", 0.4944, 0.9973, 0.6217], ["Si", 0.6662, 0.3317, 0.6231], ["Si", 0.8341, 0.6649, 0.6228], ["Si", 0.8321, 0.1645, 0.6226], ["C", 0.1645, 0.6685, 0.6096], ["C", 0.3309, 0.0009, 0.6078], ["C", 0.1668, 0.1682, 0.6088], ["C", 0.3345, 0.5026, 0.6082], ["C", 0.4996, 0.8333, 0.6084], ["C", 0.4997, 0.3342, 0.6095], ["C", 0.6672, 0.6666, 0.6092], ["C", 0.8312, 0.0001, 0.6081], ["C", 0.6647, 0.1652, 0.6089], ["C", 0.8328, 0.4981, 0.6087], ["C", 0.9968, 0.8349, 0.6089], ["C", 0.0012, 0.3331, 0.6092], ["Si", 0.166, 0.667, 0.566], ["Si", 0.3326, 0.0001, 0.5654], ["Si", 0.1665, 0.1668, 0.5658], ["Si", 0.3337, 0.5004, 0.5654], ["Si", 0.5002, 0.8333, 0.5656], ["Si", 0.5, 0.3335, 0.566], ["Si", 0.6668, 0.6667, 0.566], ["Si", 0.8329, 0.9998, 0.5656], ["Si", 0.6663, 0.1663, 0.5657], ["Si", 0.8332, 0.4995, 0.5657], ["Si", 0.9993, 0.8337, 0.5659], ["Si", 0.0003, 0.3331, 0.5659], ["C", 0.1667, 0.5, 0.5514], ["C", 0.3333, 0.8333, 0.5514], ["C", 0.1667, 1.0, 0.5514], ["C", 0.3333, 0.3333, 0.5514], ["C", 0.5, 0.6667, 0.5514], ["C", 0.5, 0.1667, 0.5514], ["C", 0.6667, 0.5, 0.5514], ["C", 0.8333, 0.8333, 0.5514], ["C", 0.6667, 1.0, 0.5514], ["C", 0.8333, 0.3333, 0.5514], ["C", 0.0, 0.6667, 0.5514], ["C", 0.0, 0.1667, 0.5514], ["Si", 0.1667, 0.5, 0.5084], ["Si", 0.3333, 0.8333, 0.5084], ["Si", 0.1667, 1.0, 0.5084], ["Si", 0.3333, 0.3333, 0.5084], ["Si", 0.5, 0.6667, 0.5084], ["Si", 0.5, 0.1667, 0.5084], ["Si", 0.6667, 0.5, 0.5084], ["Si", 0.8333, 0.8333, 0.5084], ["Si", 0.6667, 1.0, 0.5084], ["Si", 0.8333, 0.3333, 0.5084], ["Si", 0.0, 0.6667, 0.5084], ["Si", 0.0, 0.1667, 0.5084], ["C", 0.1667, 0.6667, 0.494], ["C", 0.3333, 0.0, 0.494], ["C", 0.1667, 0.1667, 0.494], ["C", 0.3333, 0.5, 0.494], ["C", 0.5, 0.8333, 0.494], ["C", 0.5, 0.3333, 0.494], ["C", 0.6667, 0.6667, 0.494], ["C", 0.8333, 0.0, 0.494], ["C", 0.6667, 0.1667, 0.494], ["C", 0.8333, 0.5, 0.494], ["C", 0.0, 0.8333, 0.494], ["C", 0.0, 0.3333, 0.494], ["Si", 0.1667, 0.6667, 0.4511], ["Si", 0.3333, 0.0, 0.4511], ["Si", 0.1667, 0.1667, 0.4511], ["Si", 0.3333, 0.5, 0.4511], ["Si", 0.5, 0.8333, 0.4511], ["Si", 0.5, 0.3333, 0.4511], ["Si", 0.6667, 0.6667, 0.4511], ["Si", 0.8333, 0.0, 0.4511], ["Si", 0.6667, 0.1667, 0.4511], ["Si", 0.8333, 0.5, 0.4511], ["Si", 0.0, 0.8333, 0.4511], ["Si", 0.0, 0.3333, 0.4511], ["C", 1.0, 0.5, 0.437], ["C", 0.1667, 0.8333, 0.437], ["C", 0.0, 0.0, 0.437], ["C", 0.1667, 0.3333, 0.437], ["C", 0.3333, 0.6667, 0.437], ["C", 0.3333, 0.1667, 0.437], ["C", 0.5, 0.5, 0.437], ["C", 0.6667, 0.8333, 0.437], ["C", 0.5, 1.0, 0.437], ["C", 0.6667, 0.3333, 0.437], ["C", 0.8333, 0.6667, 0.437], ["C", 0.8333, 0.1667, 0.437], ["Si", 1.0, 0.5, 0.3939], ["Si", 0.1667, 0.8333, 0.3939], ["Si", 0.0, 0.0, 0.3939], ["Si", 0.1667, 0.3333, 0.3939], ["Si", 0.3333, 0.6667, 0.3939], ["Si", 0.3333, 0.1667, 0.3939], ["Si", 0.5, 0.5, 0.3939], ["Si", 0.6667, 0.8333, 0.3939], ["Si", 0.5, 1.0, 0.3939], ["Si", 0.6667, 0.3333, 0.3939], ["Si", 0.8333, 0.6667, 0.3939], ["Si", 0.8333, 0.1667, 0.3939], ["C", 0.1667, 0.6667, 0.3796], ["C", 0.3333, 0.0, 0.3796], ["C", 0.1667, 0.1667, 0.3796], ["C", 0.3333, 0.5, 0.3796], ["C", 0.5, 0.8333, 0.3796], ["C", 0.5, 0.3333, 0.3796], ["C", 0.6667, 0.6667, 0.3796], ["C", 0.8333, 0.0, 0.3796], ["C", 0.6667, 0.1667, 0.3796], ["C", 0.8333, 0.5, 0.3796], ["C", 0.0, 0.8333, 0.3796], ["C", 0.0, 0.3333, 0.3796], ["H", 0.1667, 0.6667, 0.3553], ["H", 0.3333, 0.0, 0.3553], ["H", 0.1667, 0.1667, 0.3553], ["H", 0.3333, 0.5, 0.3553], ["H", 0.5, 0.8333, 0.3553], ["H", 0.5, 0.3333, 0.3553], ["H", 0.6667, 0.6667, 0.3553], ["H", 0.8333, 0.0, 0.3553], ["H", 0.6667, 0.1667, 0.3553], ["H", 0.8333, 0.5, 0.3553], ["H", 0.0, 0.8333, 0.3553], ["H", 0.0, 0.3333, 0.3553], ["Si", 0.9959, 0.4951, 0.9994], ["Si", 0.1702, 0.8317, 0.9991], ["Si", 0.0016, 0.0022, 0.0002], ["Si", 0.1711, 0.3343, 0.001], ["Si", 0.3293, 0.6593, 0.9989], ["Si", 0.3315, 0.1646, 0.9999], ["Si", 0.5018, 0.4978, 0.9993], ["Si", 0.6674, 0.8376, 0.999], ["Si", 0.5029, 0.0061, 0.9999], ["Si", 0.6682, 0.3305, 0.0022], ["Si", 0.8346, 0.6678, 0.9973], ["Si", 0.8355, 0.168, 0.0014], ["C", 0.1647, 0.6621, 0.0136], ["C", 0.3334, 0.0003, 0.0141], ["C", 0.1675, 0.1665, 0.0147], ["C", 0.3371, 0.4999, 0.0143], ["C", 0.4975, 0.8323, 0.0126], ["C", 0.4998, 0.3313, 0.0139], ["C", 0.6678, 0.6683, 0.0125], ["C", 0.834, 0.0001, 0.0142], ["C", 0.6697, 0.1666, 0.0158], ["C", 0.8335, 0.5016, 0.0139], ["C", 0.0016, 0.8335, 0.0126], ["C", 0.0031, 0.3339, 0.0144], ["Si", 0.1661, 0.6655, 0.0567], ["Si", 0.333, 1.0, 0.057], ["Si", 0.1668, 0.1663, 0.0574], ["Si", 0.3344, 0.5004, 0.0572], ["Si", 0.4991, 0.8327, 0.0564], ["Si", 0.4995, 0.3328, 0.0572], ["Si", 0.6669, 0.667, 0.0564], ["Si", 0.8332, 0.9997, 0.0572], ["Si", 0.667, 0.1663, 0.0579], ["Si", 0.8338, 0.5011, 0.0569], ["Si", 0.0, 0.8329, 0.0564], ["Si", 0.0007, 0.3338, 0.0573], ["C", 0.1667, 0.5, 0.0714], ["C", 0.3333, 0.8333, 0.0714], ["C", 0.1667, 1.0, 0.0714], ["C", 0.3333, 0.3333, 0.0714], ["C", 0.5, 0.6667, 0.0714], ["C", 0.5, 0.1667, 0.0714], ["C", 0.6667, 0.5, 0.0714], ["C", 0.8333, 0.8333, 0.0714], ["C", 0.6667, 1.0, 0.0714], ["C", 0.8333, 0.3333, 0.0714], ["C", 0.0, 0.6667, 0.0714], ["C", 0.0, 0.1667, 0.0714], ["Si", 0.1667, 0.5, 0.1144], ["Si", 0.3333, 0.8333, 0.1144], ["Si", 0.1667, 1.0, 0.1144], ["Si", 0.3333, 0.3333, 0.1144], ["Si", 0.5, 0.6667, 0.1144], ["Si", 0.5, 0.1667, 0.1144], ["Si", 0.6667, 0.5, 0.1144], ["Si", 0.8333, 0.8333, 0.1144], ["Si", 0.6667, 1.0, 0.1144], ["Si", 0.8333, 0.3333, 0.1144], ["Si", 0.0, 0.6667, 0.1144], ["Si", 0.0, 0.1667, 0.1144], ["C", 0.1667, 0.6667, 0.1288], ["C", 0.3333, 0.0, 0.1288], ["C", 0.1667, 0.1667, 0.1288], ["C", 0.3333, 0.5, 0.1288], ["C", 0.5, 0.8333, 0.1288], ["C", 0.5, 0.3333, 0.1288], ["C", 0.6667, 0.6667, 0.1288], ["C", 0.8333, 0.0, 0.1288], ["C", 0.6667, 0.1667, 0.1288], ["C", 0.8333, 0.5, 0.1288], ["C", 0.0, 0.8333, 0.1288], ["C", 0.0, 0.3333, 0.1288], ["Si", 0.1667, 0.6667, 0.1717], ["Si", 0.3333, 0.0, 0.1717], ["Si", 0.1667, 0.1667, 0.1717], ["Si", 0.3333, 0.5, 0.1717], ["Si", 0.5, 0.8333, 0.1717], ["Si", 0.5, 0.3333, 0.1717], ["Si", 0.6667, 0.6667, 0.1717], ["Si", 0.8333, 0.0, 0.1717], ["Si", 0.6667, 0.1667, 0.1717], ["Si", 0.8333, 0.5, 0.1717], ["Si", 0.0, 0.8333, 0.1717], ["Si", 0.0, 0.3333, 0.1717], ["C", 1.0, 0.5, 0.1859], ["C", 0.1667, 0.8333, 0.1859], ["C", 0.0, 0.0, 0.1859], ["C", 0.1667, 0.3333, 0.1859], ["C", 0.3333, 0.6667, 0.1859], ["C", 0.3333, 0.1667, 0.1859], ["C", 0.5, 0.5, 0.1859], ["C", 0.6667, 0.8333, 0.1859], ["C", 0.5, 1.0, 0.1859], ["C", 0.6667, 0.3333, 0.1859], ["C", 0.8333, 0.6667, 0.1859], ["C", 0.8333, 0.1667, 0.1859], ["Si", 1.0, 0.5, 0.2289], ["Si", 0.1667, 0.8333, 0.2289], ["Si", 0.0, 0.0, 0.2289], ["Si", 0.1667, 0.3333, 0.2289], ["Si", 0.3333, 0.6667, 0.2289], ["Si", 0.3333, 0.1667, 0.2289], ["Si", 0.5, 0.5, 0.2289], ["Si", 0.6667, 0.8333, 0.2289], ["Si", 0.5, 1.0, 0.2289], ["Si", 0.6667, 0.3333, 0.2289], ["Si", 0.8333, 0.6667, 0.2289], ["Si", 0.8333, 0.1667, 0.2289], ["C", 0.1667, 0.6667, 0.2432], ["C", 0.3333, 0.0, 0.2432], ["C", 0.1667, 0.1667, 0.2432], ["C", 0.3333, 0.5, 0.2432], ["C", 0.5, 0.8333, 0.2432], ["C", 0.5, 0.3333, 0.2432], ["C", 0.6667, 0.6667, 0.2432], ["C", 0.8333, 0.0, 0.2432], ["C", 0.6667, 0.1667, 0.2432], ["C", 0.8333, 0.5, 0.2432], ["C", 0.0, 0.8333, 0.2432], ["C", 0.0, 0.3333, 0.2432], ["H", 0.1667, 0.6667, 0.2675], ["H", 0.3333, 0.0, 0.2675], ["H", 0.1667, 0.1667, 0.2675], ["H", 0.3333, 0.5, 0.2675], ["H", 0.5, 0.8333, 0.2675], ["H", 0.5, 0.3333, 0.2675], ["H", 0.6667, 0.6667, 0.2675], ["H", 0.8333, 0.0, 0.2675], ["H", 0.6667, 0.1667, 0.2675], ["H", 0.8333, 0.5, 0.2675], ["H", 0.0, 0.8333, 0.2675], ["H", 0.0, 0.3333, 0.2675], ["O", 0.7002, 0.5084, 0.7092], ["Lu", 0.6566, 0.6781, 0.9336], ["Lu", 0.629, 0.8196, 0.8633], ["O", 0.4977, 0.6415, 0.7119], ["Lu", 0.4024, 0.8427, 0.9368], ["O", 0.6377, 0.0055, 0.8426], ["O", 0.5108, 0.4911, 0.9614], ["Ga", 0.5565, 0.3059, 0.8096], ["O", 0.6706, 0.8324, 0.6603], ["O", 0.2976, 0.2182, 0.7204], ["O", 0.7672, 0.5174, 0.838], ["O", 0.4957, 0.293, 0.7689], ["Ga", 0.1113, 0.5587, 0.7367], ["Lu", 0.7181, 0.7167, 0.6921], ["Lu", 0.5237, 0.3286, 0.9334], ["O", 0.5205, 0.4562, 0.8185], ["O", 0.0675, 0.2298, 0.916], ["Lu", 0.0657, 0.3248, 0.8703], ["O", 0.1397, 0.5141, 0.8304], ["O", 0.9905, 0.4871, 0.661], ["O", 0.4952, 0.7714, 0.9014], ["O", 0.1905, 0.3354, 0.9639], ["Lu", 0.4984, 0.7801, 0.7472], ["Lu", 0.8583, 0.0378, 0.9286], ["O", 0.5504, 0.6848, 0.785], ["O", 0.1176, 0.9487, 0.8489], ["O", 0.9069, 0.8851, 0.783], ["Ga", 0.8826, 0.9833, 0.75], ["O", 0.6666, 0.327, 0.6611], ["O", 0.0041, 0.4363, 0.7685], ["O", 0.9072, 0.8701, 0.7205], ["Ga", 0.1805, 0.4363, 0.931], ["O", 0.2751, 0.7083, 0.7531], ["O", 0.4881, 0.9389, 0.7172], ["O", 0.4414, 0.1817, 0.8392], ["Lu", 0.4908, 0.3313, 0.6909], ["O", 0.3346, 0.8083, 0.8365], ["O", 0.7091, 0.9734, 0.7554], ["O", 0.906, 0.0949, 0.8643], ["O", 0.828, 0.5825, 0.7756], ["Ga", 0.2127, 0.103, 0.8755], ["O", 0.5623, 0.216, 0.7186], ["O", 0.0055, 0.0209, 0.9628], ["O", 0.986, 0.6136, 0.7205], ["O", 0.1826, 0.8232, 0.9625], ["O", 0.0781, 0.497, 0.9057], ["Ga", 0.1671, 0.1442, 0.938], ["Ga", 0.9408, 0.8478, 0.8794], ["O", 0.3185, 0.6418, 0.9611], ["Ga", 0.2262, 0.682, 0.8073], ["O", 0.6689, 0.319, 0.9652], ["Ga", 0.3042, 0.246, 0.7622], ["Lu", 0.6848, 0.0751, 0.7966], ["O", 0.0831, 0.993, 0.9061], ["O", 0.1653, 0.8566, 0.66], ["O", 0.4918, 0.5036, 0.6612], ["Lu", 0.9154, 0.4717, 0.8142], ["Lu", 0.3001, 0.9772, 0.8185], ["O", 0.51, 0.024, 0.9636], ["Ga", 0.053, 0.2948, 0.7709], ["Ga", 0.3452, 0.5326, 0.6838], ["O", 0.6017, 0.5144, 0.8962], ["Lu", 0.6501, 0.1218, 0.6898], ["O", 0.8394, 0.1755, 0.964], ["Ga", 0.4062, 0.5295, 0.805], ["Ga", 0.7597, 0.1507, 0.8684], ["O", 0.2223, 0.0587, 0.7791], ["Lu", 0.0185, 0.7862, 0.7553], ["Lu", 0.306, 0.8215, 0.6884], ["O", 0.9779, 0.4771, 0.9615], ["O", 0.8333, 0.6694, 0.9594], ["Lu", 0.3993, 0.0518, 0.7459], ["O", 0.7824, 0.8424, 0.901], ["O", 0.9263, 0.677, 0.8904], ["O", 0.8353, 0.6518, 0.6604], ["O", 0.843, 0.3243, 0.7108], ["O", 0.7374, 0.383, 0.911], ["O", 0.012, 0.1749, 0.7366], ["Lu", 0.2841, 0.662, 0.8757], ["O", 0.4408, 0.6155, 0.8444], ["O", 0.3311, 0.1651, 0.6605], ["Lu", 0.006, 0.2852, 0.6915], ["O", 0.7425, 0.1385, 0.9098], ["O", 0.8306, 0.1628, 0.6599], ["O", 0.327, 0.1713, 0.9617], ["O", 0.3506, 0.2295, 0.9014], ["Lu", 0.7355, 0.6662, 0.8056], ["Lu", 0.0411, 0.6663, 0.9297], ["O", 0.8693, 0.3336, 0.8539], ["O", 0.1899, 0.3542, 0.6605], ["O", 0.6755, 0.8514, 0.9613], ["O", 0.1852, 0.4779, 0.7107], ["O", 0.8213, 0.8195, 0.8427], ["O", 0.0997, 0.7399, 0.7975], ["O", 0.2058, 0.9053, 0.7216], ["O", 0.7164, 0.2897, 0.7941], ["O", 0.3296, 0.6676, 0.6597], ["O", 0.9967, 0.0176, 0.66], ["Ga", 0.8044, 0.3012, 0.9397], ["O", 0.293, 0.469, 0.8946], ["Lu", 0.7424, 0.3954, 0.7458], ["Lu", 0.9914, 0.0349, 0.8243], ["Lu", 0.4179, 0.4101, 0.8662], ["O", 0.2556, 0.3769, 0.7803], ["O", 0.4786, 0.9881, 0.6589], ["O", 0.2415, 0.7921, 0.9047], ["Lu", 0.1455, 0.0226, 0.6909], ["Ga", 0.8564, 0.5063, 0.6853], ["Ga", 0.7668, 0.5046, 0.8795], ["O", 0.9295, 0.1667, 0.7987], ["O", 0.4634, 0.9867, 0.7849], ["O", 0.1943, 0.2368, 0.8493]]}, "definitions": "The barrier for holes is the channel's valence edge less the insulator's, and that for electrons is the insulator's conduction edge less the channel's. By our own rule, the glass's valence edge passes over one filled level for every 20 anions, which in oxides usually puts it 0.2 to 0.7 eV under the highest, and with nitrogen can put it further. Its conduction edge passes over up to as many empty levels that are spread over fewer than ten atoms.", "run_times": ["r²SCAN and HSE06 on the channel's crystal (8 atoms): 8 s on 16 vCPUs (Intel Xeon).", "melt, quench and vibrations of the glass with PET-MAD, 6 runs (105 atoms): 1,722 to 3,261 s each on 4 vCPUs (AMD EPYC).", "r²SCAN relaxation of the glass in the DFT code, 6 runs (105 atoms): 235 to 914 s each on 16 vCPUs (Intel Xeon).", "levels of the glass in the DFT code, once with HSE06 and twice with dielectric-dependent PBE0, 6 runs (105 atoms): 415 to 1,125 s each on 16 vCPUs (AMD EPYC, Intel Xeon).", "melt and quench of the insulator on the channel with PET-MAD, 10 runs (280 atoms): 706 to 1,774 s each on 16 vCPUs (AMD EPYC, Intel Xeon).", "r²SCAN relaxation of the stack in the DFT code, 10 runs (376 atoms): 276 to 804 s each on 16 vCPUs (Intel Xeon)."]}